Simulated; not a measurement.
{"formula": "B13C2", "space_group": "R-3m", "property": "surface energy and work function", "of": {"face": "(0 0 0 1)", "termination": "3 B, with C at 0.28 Å beneath it as cut"}, "method": {"name": "r²SCAN on a slab", "program": "dft", "known_error": "In our r²SCAN tests, work functions were 0.2 eV too low on average and up to 0.7 (37 faces of 16 crystals), and five elements' mean surface energies within 21% of measurement; compounds' are untested."}, "notes": ["The surface stress is rough: in our test on one face of a metal, it went from 0.8 to 1.9 N/m with the mesh and the thickness.", "The cut breaks 43.5 B–B (1.78 to 1.79 Å) bonds per nm², for the two new faces together.", "The slab is bare and stoichiometric. A learned potential (PET-OMat) chose its cut and starting positions, from which r²SCAN relaxed it. A reconstruction may have been missed, and no other thickness was tried."], "values": {"surface_energy_J_per_m2": 3.39, "work_function_eV": 4.87, "tensile_surface_stress_averaged_over_directions_N_per_m": 1.7, "outer_atoms_move_out_from_slab_middle_A": {"B": -0.27}}, "structure": {"cell": {"a": 5.646, "c": 12.092}, "sites": [["B", "3a", 0, 0, 0], ["B", "18h", 0.1054, 0.8946, 0.3869], ["B", "18h", 0.1616, 0.8384, 0.1418], ["C", "6c", 0, 0, 0.1189]], "relaxed_in": "r²SCAN", "starting_structure": "a calculated one from the Materials Project", "slab": {"atoms": 45, "thickness_A": 12.1, "surface_cell": {"a": 5.65, "b": 5.65, "gamma": 120.0}}}, "ground_state": {"method": "r²SCAN", "program": "dft", "energy_above_hull_meV_per_atom": 0, "magnetic_order": "none"}, "notes_on_the_results": {"notes": ["Another cut of this face gives 2.54 J/m²."]}, "run_times": {"this_property": ["The learned potential PET-OMat, screening and relaxations of candidate slabs, 3 runs (at most 112 atoms): from 1.9 min (1 face) to 6.1 min (12 faces) on 16 vCPUs (AMD EPYC), summing to 11 min.", "r²SCAN relaxation in a fixed cell, 5 runs (cell with vacuum): from 19 s (45 atoms, 49 k-points, 5 steps) to 6.6 min (90 atoms, 35 k-points, 16 steps) on 16 vCPUs (AMD EPYC), summing to 17 min.", "r²SCAN single point, 10 runs: from 5 s (45 atoms, 100 k-points, cell with vacuum) to 89 s (90 atoms, 70 k-points, cell with vacuum) on 16 vCPUs, summing to 6.2 min.", "Together these used 9.2 vCPU-hours.", "These runs were for 5 cuts of its faces together."]}}